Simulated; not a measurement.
{"series": "Responses to fields and strains: ZrO2 with n Sn on cation sites, in a cell of 32 formula units, stress-free", "what_changes": "the number n", "about": "These values are gathered from the members' own records, and the series may have further members that aren't given here. A pair of members is compared in the methods that have both. The methods disagree on it if two put it in opposite orders, each by more than any stated margin, and it's otherwise too close to tell if one is within that margin. Signs are counted likewise. A percentage is null where the mean size is within the margin. Agreement between methods doesn't show that they're right.", "quantities": [{"quantity": "the polar phase's mean static permittivity", "methods_and_checks": ["DFT, for one domain at 0 K, from structures that the learned potential PET-MAD proposed. Each functional has its own relaxations. Against measurements, the static permittivity of stress-free cells in r²SCAN+rVV10 had errors of −31 to +145% (8 values) in HfO2 and its alloys and −11 to +27% (6 values) in ZrO2 and its alloys."], "members": [{"member": "n = 0 (Zr32O64)", "r²SCAN+rVV10": 25.0, "r²SCAN": 25.8, "PBEsol": 26.4, "LDA": 24.5, "HSE06": 24.8}, {"member": "n = 1 (Zr31SnO64)", "r²SCAN+rVV10": 25.0, "r²SCAN": 25.9, "PBEsol": 26.3, "LDA": 24.4, "HSE06": 24.8}, {"member": "n = 2 (Zr30Sn2O64)", "r²SCAN+rVV10": 25.0, "r²SCAN": 26.0, "PBEsol": 26.2, "LDA": 24.3, "HSE06": 24.8}, {"member": "n = 4 (Zr28Sn4O64)", "r²SCAN+rVV10": 25.2, "r²SCAN": 25.9, "PBEsol": 26.4, "LDA": 24.3, "HSE06": 24.9}, {"member": "n = 6 (Zr26Sn6O64)", "r²SCAN+rVV10": 25.0, "r²SCAN": 25.3, "PBEsol": 26.4, "LDA": 24.6, "HSE06": 24.9}, {"member": "n = 8 (Zr24Sn8O64)", "r²SCAN+rVV10": 25.1, "r²SCAN": 26.3, "PBEsol": 26.6, "LDA": 24.4}, {"member": "n = 12 (Zr20Sn12O64)", "note": "No value in r²SCAN+rVV10. It relaxed to a structure nearer to the Pbcn phase."}], "agreement": {"margin": 0.2, "all methods": {"on_each_member's_sign": {"agree": 6, "disagree": 0}, "on_each_pair's_order": {"agree": 0, "disagree": 2, "too_close_to_tell": 13}}, "r²SCAN against r²SCAN+rVV10": {"on_each_member's_sign": {"agree": 6, "disagree": 0}, "on_each_pair's_order": {"agree": 0, "disagree": 0, "too_close_to_tell": 15}, "mean_difference": 0.817, "mean_absolute_difference_as_percent_of_the_mean_size": 3.3, "mean_absolute_difference_in_changes_between_members_as_percent_of_their_mean_size": null}, "PBEsol against r²SCAN+rVV10": {"on_each_member's_sign": {"agree": 6, "disagree": 0}, "on_each_pair's_order": {"agree": 0, "disagree": 0, "too_close_to_tell": 15}, "mean_difference": 1.33, "mean_absolute_difference_as_percent_of_the_mean_size": 5.3, "mean_absolute_difference_in_changes_between_members_as_percent_of_their_mean_size": null}, "LDA against r²SCAN+rVV10": {"on_each_member's_sign": {"agree": 6, "disagree": 0}, "on_each_pair's_order": {"agree": 0, "disagree": 0, "too_close_to_tell": 15}, "mean_difference": -0.633, "mean_absolute_difference_as_percent_of_the_mean_size": 2.5, "mean_absolute_difference_in_changes_between_members_as_percent_of_their_mean_size": null}, "HSE06 against r²SCAN+rVV10": {"on_each_member's_sign": {"agree": 5, "disagree": 0}, "on_each_pair's_order": {"agree": 0, "disagree": 0, "too_close_to_tell": 10}, "mean_difference": -0.2, "mean_absolute_difference_as_percent_of_the_mean_size": 0.8, "mean_absolute_difference_in_changes_between_members_as_percent_of_their_mean_size": null}}}, {"quantity": "the polar phase's e33, in C/m²", "methods_and_checks": ["DFT, for one domain at 0 K, from structures that the learned potential PET-MAD proposed. Each functional has its own relaxations. Signs are for an axis along the polarisation, as counted from the fluorite structure. This quantity wasn't checked against measurements in HfO2 or ZrO2."], "members": [{"member": "n = 0 (Zr32O64)", "r²SCAN+rVV10": -1.66, "r²SCAN": -1.48, "PBEsol": -1.56, "LDA": -1.78, "HSE06": -1.41}, {"member": "n = 1 (Zr31SnO64)", "r²SCAN+rVV10": -1.83, "r²SCAN": -1.72, "PBEsol": -1.7, "LDA": -1.86, "HSE06": -1.65}, {"member": "n = 2 (Zr30Sn2O64)", "r²SCAN+rVV10": -2.04, "r²SCAN": -2.02, "PBEsol": -1.87, "LDA": -1.97, "HSE06": -1.89}, {"member": "n = 4 (Zr28Sn4O64)", "r²SCAN+rVV10": -2.62, "r²SCAN": -2.47, "PBEsol": -2.32, "LDA": -2.24, "HSE06": -2.27}, {"member": "n = 6 (Zr26Sn6O64)", "r²SCAN+rVV10": -2.83, "r²SCAN": -2.44, "PBEsol": -2.65, "LDA": -2.64, "HSE06": -2.52}, {"member": "n = 8 (Zr24Sn8O64)", "r²SCAN+rVV10": -3.11, "r²SCAN": -2.96, "PBEsol": -2.96, "LDA": -2.76}, {"member": "n = 12 (Zr20Sn12O64)", "note": "No value in r²SCAN+rVV10. It relaxed to a structure nearer to the Pbcn phase."}], "agreement": {"margin": 0.015, "all methods": {"on_each_member's_sign": {"agree": 6, "disagree": 0}, "on_each_pair's_order": {"agree": 14, "disagree": 1}}, "r²SCAN against r²SCAN+rVV10": {"on_each_member's_sign": {"agree": 6, "disagree": 0}, "on_each_pair's_order": {"agree": 14, "disagree": 1}, "mean_difference": 0.167, "mean_absolute_difference_as_percent_of_the_mean_size": 7.1, "mean_absolute_difference_in_changes_between_members_as_percent_of_their_mean_size": 19.0}, "PBEsol against r²SCAN+rVV10": {"on_each_member's_sign": {"agree": 6, "disagree": 0}, "on_each_pair's_order": {"agree": 15, "disagree": 0}, "mean_difference": 0.172, "mean_absolute_difference_as_percent_of_the_mean_size": 7.3, "mean_absolute_difference_in_changes_between_members_as_percent_of_their_mean_size": 10.8}, "LDA against r²SCAN+rVV10": {"on_each_member's_sign": {"agree": 6, "disagree": 0}, "on_each_pair's_order": {"agree": 15, "disagree": 0}, "mean_difference": 0.14, "mean_absolute_difference_as_percent_of_the_mean_size": 8.1, "mean_absolute_difference_in_changes_between_members_as_percent_of_their_mean_size": 34.7}, "HSE06 against r²SCAN+rVV10": {"on_each_member's_sign": {"agree": 5, "disagree": 0}, "on_each_pair's_order": {"agree": 10, "disagree": 0}, "mean_difference": 0.248, "mean_absolute_difference_as_percent_of_the_mean_size": 11.3, "mean_absolute_difference_in_changes_between_members_as_percent_of_their_mean_size": 16.9}}}, {"quantity": "the polar phase's d33 with its plane clamped, in pm/V", "methods_and_checks": ["DFT, for one domain at 0 K, from structures that the learned potential PET-MAD proposed. Each functional has its own relaxations. Signs are for an axis along the polarisation, as counted from the fluorite structure. This quantity wasn't checked against measurements in HfO2 or ZrO2."], "members": [{"member": "n = 0 (Zr32O64)", "r²SCAN+rVV10": -4.43, "r²SCAN": -3.9, "PBEsol": -4.29, "LDA": -4.76, "HSE06": -3.56}, {"member": "n = 1 (Zr31SnO64)", "r²SCAN+rVV10": -4.95, "r²SCAN": -4.65, "PBEsol": -4.73, "LDA": -5.03, "HSE06": -4.28}, {"member": "n = 2 (Zr30Sn2O64)", "r²SCAN+rVV10": -5.62, "r²SCAN": -5.58, "PBEsol": -5.3, "LDA": -5.35, "HSE06": -5.0}, {"member": "n = 4 (Zr28Sn4O64)", "r²SCAN+rVV10": -7.62, "r²SCAN": -7.09, "PBEsol": -6.86, "LDA": -6.26, "HSE06": -6.2}, {"member": "n = 6 (Zr26Sn6O64)", "note": "Its own record lists a doubt. The polar phase's softest strain has a modulus of 60 GPa in r²SCAN+rVV10, 49 GPa in r²SCAN, 58 GPa in PBEsol, 73 GPa in LDA and 37 GPa in HSE06, so the constants d that involve it are uncertain.", "r²SCAN+rVV10": -8.47, "r²SCAN": -7.14, "PBEsol": -8.14, "LDA": -7.68, "HSE06": -7.38}, {"member": "n = 8 (Zr24Sn8O64)", "note": "Its own record lists a doubt. The polar phase's softest strain has a modulus of 48 GPa in r²SCAN+rVV10, 27 GPa in r²SCAN, 47 GPa in PBEsol and 68 GPa in LDA, so the constants d that involve it are uncertain.", "r²SCAN+rVV10": -9.59, "r²SCAN": -9.53, "PBEsol": -9.45, "LDA": -8.07}, {"member": "n = 12 (Zr20Sn12O64)", "note": "No value in r²SCAN+rVV10. It relaxed to a structure nearer to the Pbcn phase."}], "agreement": {"margin": 0.05, "all methods": {"on_each_member's_sign": {"agree": 6, "disagree": 0}, "on_each_pair's_order": {"agree": 14, "disagree": 0, "too_close_to_tell": 1}}, "r²SCAN against r²SCAN+rVV10": {"on_each_member's_sign": {"agree": 6, "disagree": 0}, "on_each_pair's_order": {"agree": 14, "disagree": 0, "too_close_to_tell": 1}, "mean_difference": 0.465, "mean_absolute_difference_as_percent_of_the_mean_size": 6.9, "mean_absolute_difference_in_changes_between_members_as_percent_of_their_mean_size": 21.1}, "PBEsol against r²SCAN+rVV10": {"on_each_member's_sign": {"agree": 6, "disagree": 0}, "on_each_pair's_order": {"agree": 15, "disagree": 0}, "mean_difference": 0.318, "mean_absolute_difference_as_percent_of_the_mean_size": 4.7, "mean_absolute_difference_in_changes_between_members_as_percent_of_their_mean_size": 9.8}, "LDA against r²SCAN+rVV10": {"on_each_member's_sign": {"agree": 6, "disagree": 0}, "on_each_pair's_order": {"agree": 15, "disagree": 0}, "mean_difference": 0.588, "mean_absolute_difference_as_percent_of_the_mean_size": 10.7, "mean_absolute_difference_in_changes_between_members_as_percent_of_their_mean_size": 36.7}, "HSE06 against r²SCAN+rVV10": {"on_each_member's_sign": {"agree": 5, "disagree": 0}, "on_each_pair's_order": {"agree": 10, "disagree": 0}, "mean_difference": 0.934, "mean_absolute_difference_as_percent_of_the_mean_size": 15.0, "mean_absolute_difference_in_changes_between_members_as_percent_of_their_mean_size": 18.8}}}, {"quantity": "the tetragonal phase's mean static permittivity", "methods_and_checks": ["DFT, for one domain at 0 K, from structures that the learned potential PET-MAD proposed. Each functional has its own relaxations. Against measurements, the static permittivity of stress-free cells in r²SCAN+rVV10 had errors of −31 to +145% (8 values) in HfO2 and its alloys and −11 to +27% (6 values) in ZrO2 and its alloys."], "members": [{"member": "n = 0 (Zr32O64)", "r²SCAN+rVV10": 48.7, "r²SCAN": 56.8, "PBEsol": 51.5, "LDA": 40.2, "HSE06": 52.3}, {"member": "n = 1 (Zr31SnO64)", "r²SCAN+rVV10": 50.8, "r²SCAN": 58.9, "PBEsol": 57.4, "LDA": 42.4, "HSE06": 55.1}, {"member": "n = 2 (Zr30Sn2O64)", "r²SCAN+rVV10": 52.2, "r²SCAN": 61.2, "PBEsol": 59.3, "LDA": 47.4, "HSE06": 59.0}, {"member": "n = 4 (Zr28Sn4O64)", "note": "In r²SCAN the tetragonal cell has distorted with the cell's own period, and only 71% of the Hf and Zr that could have eight bonds keep them. That can halve its permittivity. The other methods are in a less distorted form.", "r²SCAN+rVV10": 61.5, "r²SCAN": 111.3, "PBEsol": 60.4, "LDA": 48.5}, {"member": "n = 6 (Zr26Sn6O64)", "note": "In r²SCAN and HSE06 the tetragonal cell has distorted with the cell's own period, and only 69% of the Hf and Zr that could have eight bonds keep them. That can halve its permittivity. The other methods are in a less distorted form.", "r²SCAN+rVV10": 53.8, "r²SCAN": 56.8, "PBEsol": 66.1, "LDA": 50.8, "HSE06": 60.3}, {"member": "n = 8 (Zr24Sn8O64)", "note": "In r²SCAN+rVV10, r²SCAN and PBEsol the tetragonal cell has distorted with the cell's own period, and only 58 to 62% of the Hf and Zr that could have eight bonds keep them. That can halve its permittivity. The other methods are in a less distorted form. The tetragonal phase's ions don't respond linearly to fields of ±1 MV/cm in r²SCAN+rVV10, so its linear values may hold only for much smaller ones.", "r²SCAN+rVV10": 43.8, "r²SCAN": 48.5, "PBEsol": 50.9, "LDA": 57.2}, {"member": "n = 12 (Zr20Sn12O64)", "note": "In HSE06 the tetragonal cell has distorted with the cell's own period, and only 40% of the Hf and Zr that could have eight bonds keep them. That can halve its permittivity. The other methods are in a less distorted form.", "r²SCAN+rVV10": 50.9, "r²SCAN": 62.7, "PBEsol": 53.2, "LDA": 36.8, "HSE06": 41.0}], "agreement": {"margin": 0.5, "all methods": {"on_each_member's_sign": {"agree": 7, "disagree": 0}, "on_each_pair's_order": {"agree": 7, "disagree": 13, "too_close_to_tell": 1}}, "r²SCAN against r²SCAN+rVV10": {"on_each_member's_sign": {"agree": 7, "disagree": 0}, "on_each_pair's_order": {"agree": 15, "disagree": 4, "too_close_to_tell": 2}, "mean_difference": 13.5, "mean_absolute_difference_as_percent_of_the_mean_size": 26.1, "mean_absolute_difference_in_changes_between_members_as_percent_of_their_mean_size": 240.3}, "PBEsol against r²SCAN+rVV10": {"on_each_member's_sign": {"agree": 7, "disagree": 0}, "on_each_pair's_order": {"agree": 19, "disagree": 1, "too_close_to_tell": 1}, "mean_difference": 5.3, "mean_absolute_difference_as_percent_of_the_mean_size": 10.9, "mean_absolute_difference_in_changes_between_members_as_percent_of_their_mean_size": 83.6}, "LDA against r²SCAN+rVV10": {"on_each_member's_sign": {"agree": 7, "disagree": 0}, "on_each_pair's_order": {"agree": 12, "disagree": 8, "too_close_to_tell": 1}, "mean_difference": -5.49, "mean_absolute_difference_as_percent_of_the_mean_size": 18.0, "mean_absolute_difference_in_changes_between_members_as_percent_of_their_mean_size": 164.1}, "HSE06 against r²SCAN+rVV10": {"on_each_member's_sign": {"agree": 5, "disagree": 0}, "on_each_pair's_order": {"agree": 8, "disagree": 1, "too_close_to_tell": 1}, "mean_difference": 2.26, "mean_absolute_difference_as_percent_of_the_mean_size": 12.1, "mean_absolute_difference_in_changes_between_members_as_percent_of_their_mean_size": 312.9}}}, {"quantity": "the monoclinic phase's mean static permittivity", "methods_and_checks": ["DFT, for one domain at 0 K, from structures that the learned potential PET-MAD proposed. Each functional has its own relaxations. Against measurements, the static permittivity of stress-free cells in r²SCAN+rVV10 had errors of −31 to +145% (8 values) in HfO2 and its alloys and −11 to +27% (6 values) in ZrO2 and its alloys."], "members": [{"member": "n = 0 (Zr32O64)", "r²SCAN+rVV10": 19.8, "r²SCAN": 20.1, "PBEsol": 20.6, "LDA": 19.5, "HSE06": 19.2}, {"member": "n = 1 (Zr31SnO64)", "r²SCAN+rVV10": 19.7, "r²SCAN": 20.0, "PBEsol": 20.5, "LDA": 19.4, "HSE06": 19.3}, {"member": "n = 2 (Zr30Sn2O64)", "r²SCAN+rVV10": 19.5, "r²SCAN": 20.0, "PBEsol": 20.4, "LDA": 19.2, "HSE06": 19.3}, {"member": "n = 4 (Zr28Sn4O64)", "r²SCAN+rVV10": 19.3, "r²SCAN": 20.0, "PBEsol": 20.2, "LDA": 19.0, "HSE06": 19.5}, {"member": "n = 6 (Zr26Sn6O64)", "r²SCAN+rVV10": 19.7, "r²SCAN": 20.1, "PBEsol": 20.7, "LDA": 19.4, "HSE06": 19.5}, {"member": "n = 8 (Zr24Sn8O64)", "r²SCAN+rVV10": 19.9, "r²SCAN": 20.2, "PBEsol": 21.0, "LDA": 19.9, "HSE06": 19.7}, {"member": "n = 12 (Zr20Sn12O64)", "note": "In every method the monoclinic cell lies 30 to 31% of the way from the pure phase to another monoclinic variant or the tetragonal phase, so its permittivity can be far from an undistorted one's.", "r²SCAN": 21.4, "PBEsol": 21.1, "LDA": 20.2}]}]}